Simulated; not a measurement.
{"formula": "Zr3TaN2", "space_group": "Cmcm", "property": "optical response and colour of a metal", "method": {"name": "r²SCAN", "program": "dft", "known_error": "In our tests on 21 metals, its reflectance near 633 nm missed the measured one by 4 percentage points in the median, but by 19 to 28 in copper, TiN and AuAl₂, and in an earlier test by 38 in VN."}, "notes": ["The spectrum is that of independent particles, without local fields or spin–orbit coupling. The free electrons' damping isn't calculated, but taken as 0.1 eV. The transitions between bands are smeared by 0.1 eV, and their lifetimes, which would smooth peaks and dips, are left out.", "A reflectance is a flat surface's at normal incidence, and the colour is that of its mirror reflection in daylight. They and ε are means over polarisations. The film is free-standing and has that mean ε, and the sunlight is AM1.5G. The sphere is far smaller than the wavelength, and a value for a range is a mean over photon energy. The dip is the lowest clear local minimum from 390 to 750 nm, and its place is only rough.", "The lowest plasmon is taken as the first energy at which ε₁ rises through zero with an ε₂ under 2, or under 5 if that zero is sharp. The strongest peak of energy loss can lie far higher. Over 8 eV ε₁ often grazes zero, so the plasmon can be many eV wide, and another zero could have counted. Its energy hasn't been tested against measurement."], "values": {"unscreened_plasma_energy_of_free_electrons_eV": 4.15, "least_unscreened_plasma_energy_over_polarisations_eV": 3.31, "polarisation_of_plasmon_and_onset": "along c", "lowest_plasmon_eV": 17.86, "interband_onset_eV": null, "reflectance_percent": {"450 nm": 48, "550 nm": 47, "633 nm": 44, "650 nm": 44}, "permittivity_at_633_nm": {"ε1": 4.8, "ε2": 14}, "dip_in_reflectance": {"wavelength_nm": 620, "reflectance_percent": 43}, "interband_ε2": {"0.5 eV": 32, "0.75 eV": 28, "1 eV": 23, "1.25 eV": 19, "1.5 eV": 17, "2 eV": 14, "3 eV": 14, "5 eV": 7.2}, "colour_CIELAB": {"L*": 74, "a*": -3, "b*": -2, "C*": 3}, "sunlight_absorbed_by_an_opaque_piece_percent": 47, "daylight_through_a_10_nm_film_percent": 27, "width_of_hyperbolic_range_eV": 0.0, "absorption_of_a_small_sphere_in_water_um2_per_um3": {"400 to 700 nm": 15, "700 to 1350 nm": 7.3}, "mean_interband_ε2_from_800_to_2500_nm": 23}, "structure": {"cell": {"a": 7.669, "b": 7.399, "c": 6.491}, "sites": [["Zr", "4c", 0, 0.2084, 0.25], ["Zr", "8e", 0.2932, 0, 0], ["Ta", "4c", 0, 0.8004, 0.25], ["N", "4a", 0, 0, 0], ["N", "4c", 0, 0.5115, 0.25]], "relaxed_in": "r²SCAN", "starting_structure": "a calculated one from the Alexandria database"}, "ground_state": {"method": "r²SCAN", "program": "dft", "energy_above_hull_meV_per_atom": 83, "magnetic_order": "none"}, "notes_on_the_results": {"notes": ["The free electrons' plasma energy is 4.15 eV (3.3 along a, 3.4 along b and 5.4 along c). The plasmon is given for light polarised along c, where the crystal conducts best. That polarisation's ε₁ first rises through zero at 1.64 eV, but with an ε₂ of 13 that is too damped to count as a plasmon. The lowest zero that is sharp, or has little loss, is the plasmon at 17.86 eV.", "Up to 8 eV, the mean ε₂ of the transitions between bands has local peaks of 18 at 2.4 eV and 10 at 6.3 eV. For light polarised along c, the ε₂ of the transitions between bands is already over 1 at 0.3 eV, the lowest energy that is looked at, so no onset is given. A clear window, in which it stays under 1 just above the plasmon, is looked for only where the plasmon lies under 5 eV.", "At 633 nm, depending on the polarisation, it reflects 47% along a, 42% along b and 41% along c, a contrast of 6 points.", "The absorption of a small sphere of it in water has no strong, clear peak between 0.5 and 5 eV, but rises to 47 μm² per μm³ by 5 eV. The sphere's plasmon needs ε₁ near −3.5 and a small ε₂.", "From 3.18 eV to 4.66 eV, ε₁ is negative for one polarisation and positive for another, and that is the widest of several such stretches. But to count as hyperbolic it has to be larger in size than ε₂ in both, and no such range is 0.05 eV wide. Within that stretch it comes nearest at 3.76 eV, where ε is −4.1 + 11i along a, −2.9 + 11i along b and 3.5 + 6.3i along c."]}, "run_times": {"this_property": ["r²SCAN single point with independent-particle optics (12 atoms, 320 k-points, 96 empty bands): 40 min on 4 vCPUs (AMD EPYC 9R45)."]}}